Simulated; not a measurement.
{"step": "HCOOH* + O* → HCOO* + OH*", "covered_by": "O*, 12 in the cell, or 8.9 a nm²", "face": "Ru(10-15)", "about": "Part of a network of reactions for the thermal atomic layer deposition of Ru on itself. The slab was cut from the crystal at rev-vdW-DF2's lattice (a = 2.711, c = 4.276 Å), and is 7.2 Å thick, with its lowest 50% of atoms held. It has narrow (0001) terraces, between steps of both close-packed sorts. In rev-vdW-DF2's tests of this slab with Cl, CO and an adatom, a finer k-mesh than the energies' moved an energy of adsorption by up to 0.01 eV (0.6%), a wider cell (where the site was the same) by 0.01 eV (0.6%), and more held layers by 0.13 eV (7.0%), where the percentages are of those energies' mean size.", "method": "Plane-wave PAW DFT in our DFT code. rev-vdW-DF2 made the structures and vibrations, from starts that learned potentials proposed, and r²SCAN+rVV10, optB88-vdW and RPBE are single points on those structures. optB88-vdW is close kin to rev-vdW-DF2, so their agreement shows little. RPBE has no dispersion, so it binds large fragments too weakly, to the slab and to each other. A star marks what is adsorbed. Energies are electronic, with no zero-point energy unless they say so. PET-MAD ran with D3 dispersion. The slab is Ru80, with its lowest 40 atoms held, in a cell of 1.35 nm² by 22.5 Å, with a dipole correction. Its k-mesh is 2×2 shifted for structures and 3×3 for energies, which are extrapolated from a Gaussian smearing of 0.2 eV. Each energy had a search for lower electronic states. rev-vdW-DF2's also tested for a magnet, and the other methods have spin only where it found one. In a bond or a structure the slab's atoms are marked (s) and the layer's (l), and z is from the slab's highest atom under the layer alone. Atoms count as bonded within 1.22 times the sum of their covalent radii plus 0.1 Å, and hollows of different stacking aren't told apart. Wavenumbers are with the slab held still, so by the reduced mass the stretch of a bond to one of its atoms is too low, by up to about half where that atom is much the lighter. The layer is held still too, so the stretch of a heavy atom's bond to one of its light atoms can be several times too low. The layer's copies are spectators, and whatever the equation names is added to them. Every structure has that same count, which stay whole on the slab but are arranged anew, and its energy is taken against the layer alone, as its own search arranged it, which needn't be the lowest way. What is added can squeeze the spectators into the rest of a small cell, which can cost more than on a wide face at this coverage. Only a metal atom that is added, bare or in a complex, may bond to spectators, and not if one of its ligands is their like. Any other bond to one counts as another species, and so as another step. Whether such a layer would form, or last at a process's temperature, isn't tested here. Each reactant and product is at its lowest found, in a cell of its own with the whole layer.", "the_layer_alone_in_rev-vdW-DF2": {"copies_by_their_bonds": {"O to 3 Ru": 8, "O to 2 Ru": 4}}, "search": "The learned potential PET-MAD began 18 scans and 40 guesses with the bonds half made, tried tops in 96 further arrangements of the spectators, and refined the lowest. DFT tried 4 of its lowest paths, and a lower one may exist. Moves between sites, of the spectators too, are taken to be faster than the step.", "known_errors": ["Against 15 barriers of small molecules on Ru, Rh, Ir and NiAl, derived from measurements (three are those of functionals that match molecular beams, one of them RPBE), the mean absolute error was 0.41 eV (46% of the mean size) in rev-vdW-DF2, 0.50 (55%) in r²SCAN+rVV10, 0.35 (39%) in optB88-vdW and 0.16 (18%) in RPBE. On average rev-vdW-DF2 put the 7 from the gas 0.56 eV (77%) too low, the 5 splittings on the surface 0.29 eV (31%) too low and the 3 recombinations 0.28 eV (22%) too high. In rev-vdW-DF2, 29 differences between them of over 0.2 eV (0.87 on average) were 58% off, and 86% had the right sign. So rev-vdW-DF2 missed our pass mark (0.2 eV and 25%, with differences under 50% off and 85% right in sign). RPBE met it. Trends between faces are barely tested. No measured case had a halogen, a precursor or a large ligand, or was on Mo or a silicide.", "That check is of clean faces. Among spectators only two values were checked, water's binding among O on Ru and CO's barrier to burning among O on Rh (with 0.44 of a layer, against the measured 0.5), and the mean absolute error was 0.18 eV (20% of the mean size) in rev-vdW-DF2, 0.33 (37%) in r²SCAN+rVV10, 0.18 (21%) in optB88-vdW and 0.27 (30%) in RPBE. These are too few for a pass.", "A lower arrangement may exist. A fragment that is no step's reactant has seldom had such a start.", "Of 161 random states and tops on covered faces, a search twice as long from another seed found one lower by over 0.1 eV for 29 (18%), by 1.12 eV at most, and only a higher one for 25. It found one for 1 of the 2 that had none.", "In 14 random cases with no spin in the narrower cells, VASP's r²SCAN+rVV10 gave the saddles' heights over their two ends within 0.008 eV of this program's on average (1.0% of their mean size), and 0.04 eV at worst."], "outcome": "The top is a saddle that was converged on DFT's forces, with a negative curvature along its mode. DFT relaxations from its two sides gave the structures before and after it. Those could stop at 0.05 eV/Å, so either may be a shelf and no true minimum.", "top_above_the_reactants_eV": {"covered": {"rev-vdW-DF2": -0.05, "r²SCAN+rVV10": 0.0, "optB88-vdW": -0.04, "RPBE": 0.03, "range": "0.08 eV, of values near zero (0.05 eV without RPBE)"}, "clean": {"rev-vdW-DF2": 0.4, "r²SCAN+rVV10": 0.47, "optB88-vdW": 0.36, "RPBE": 0.4}}, "top_above_the_products_eV": {"covered": {"rev-vdW-DF2": 0.8, "r²SCAN+rVV10": 0.97, "optB88-vdW": 0.81, "RPBE": 0.79, "range": "0.18 eV, 21% of their mean size (0.17 eV without RPBE)"}, "clean": {"rev-vdW-DF2": 1.27, "r²SCAN+rVV10": 1.35, "optB88-vdW": 1.3, "RPBE": 1.4}}, "reaction_energy_eV": {"covered": {"rev-vdW-DF2": -0.85, "r²SCAN+rVV10": -0.97, "optB88-vdW": -0.85, "RPBE": -0.76, "range": "0.21 eV, 24% of their mean size (0.12 eV without RPBE)", "signs": "agree"}, "clean": {"rev-vdW-DF2": -0.86, "r²SCAN+rVV10": -0.88, "optB88-vdW": -0.93, "RPBE": -1.0}}, "rise_of_the_top_from_the_clean_face_eV": {"rev-vdW-DF2": 1.17, "r²SCAN+rVV10": 1.26, "optB88-vdW": 1.11, "RPBE": 1.35, "range": "0.24 eV, 20% of their mean size (0.15 eV without RPBE)", "signs": "agree"}, "rates": {"about": "By transition-state theory, at kT/h over the highest in free energy of the top and the two sides, with no tunnelling, diffusion or count of equivalent paths. Where two fragments meet, a constant is per site, and is to be multiplied by both coverages. The adsorbate's atoms vibrate harmonically on a rigid slab, with imaginary modes and those under 50 cm⁻¹ raised to that, which understates the entropy of what is loosely bound. They leave out the layer's own vibrations and the entropy of its arrangements.", "°C": [200, 300, 400], "forward": "In every method its free energy only falls, so it's at the theory's ceiling of kT/h, about 1e13 per s.", "backward": {"rev-vdW-DF2_zero_point_change_to_the_top_eV": -0.13, "rev-vdW-DF2_prefactor_over_the_top_at_300_°C_per_s": "1.9e+13", "log10_rate_constant_per_s": {"rev-vdW-DF2": [4.8, 6.4, 7.6], "r²SCAN+rVV10": [3.5, 5.4, 6.7], "optB88-vdW": [4.8, 6.4, 7.6], "RPBE": [5.8, 7.2, 8.3], "range": [2.3, 1.8, 1.6], "range_without_RPBE": [1.3, 1.0, 0.9]}}}, "in_rev-vdW-DF2": {"apart": {"HCOOH*": "O to 1 Ru", "O*": "O to 2 Ru", "OH*": "O to 2 Ru", "HCOO*": "O to 1 Ru (×2)"}, "along_the_path": {"before": {"eV_against_the_top_on_the_structures_mesh": -0.15, "parting_O4–H5_Å": 1.02, "forming_H5–O6_Å": 1.64, "bonded": "O to 1 Ru; O to 2 Ru"}, "top": {"eV_against_the_top_on_the_structures_mesh": 0.0, "parting_O4–H5_Å": 1.33, "forming_H5–O6_Å": 1.13, "bonded": "O to 1 Ru; O to 2 Ru"}, "after": {"eV_against_the_top_on_the_structures_mesh": -0.01, "parting_O4–H5_Å": 1.53, "forming_H5–O6_Å": 1.05, "bonded": "O to 1 Ru; O to 2 Ru"}}, "at_the_top": {"bonds_to_the_slab_Å": {"O1–Ru(s)": [2.05], "O6–Ru(s)": [2.0, 2.01]}, "own_bonds_Å": {"O1–C2": 1.28, "C2–H3": 1.11, "C2–O4": 1.25, "H5–O6": 1.13}, "bader_charge_e": -0.88, "bader_charges_e": {"O1": -1.13, "C2": 1.58, "H3": 0.11, "O4": -1.11, "H5": 0.62, "O6": -0.95}, "work_function_eV": {"the_layer_alone": 6.38, "with_it": 6.48}, "wavenumbers_cm-1": "341i 61 113 147 176 210 288 324 588 723 802 999 1203 1243 1304 1346 1651 2956", "to_the_nearest_spectators_Å": ["H3–O(l) 2.76", "O1–O(l) 2.90", "H3–O(l) 3.01"], "structure_Å": "O1 0.00 0.00 0.95; C2 0.15 -0.65 2.05; H3 -0.69 -1.25 2.44; O4 1.22 -0.60 2.69; H5 2.22 -0.07 1.97; O6 3.13 0.21 1.36; Ru(s) -0.94 -0.22 -0.86; Ru(s) 3.34 1.52 -0.15; Ru(s) 3.63 -0.99 -0.16; O(l) -3.10 -0.46 1.34; O(l) 0.58 2.60 -0.19; O(l) -2.78 -3.14 1.39"}}, "notes": ["Where a top lies below the reactants or the products, the barrier is only the rise to the higher of those."], "doubts": ["Some of these results are doubtful; see the notes after them."], "notes_on_the_results": {"doubts": ["In rev-vdW-DF2 1 of 5 starts of HCOOH* on the clean face didn't stay as they were. The lowest of those became COOH* + H*, 0.36 eV below the given state, which may be short-lived."]}, "run_times": ["a search for a fragment's layers with the learned potential PET-MAD (112 atoms): 3,385 s on 16 vCPUs (AMD EPYC).", "anneals by molecular dynamics, and relaxations with a learned potential, and not DFT (92 atoms): 122 s on one shared H100.", "relaxations with a learned potential, and not DFT (92 atoms): 2 s on one shared H100.", "rev-vdW-DF2 relaxation of a slab in our DFT code, 5 runs (92 atoms): 61 to 129 s each on 16 vCPUs (AMD EPYC).", "rev-vdW-DF2 single point on a slab in our DFT code, with a search for lower electronic states, 3 runs (92 to 98 atoms): 49 to 687 s each on 16 vCPUs (AMD EPYC, Intel Xeon).", "a search for a fragment's poses with the learned potential PET-MAD (85 atoms): 499 s on 16 vCPUs (AMD EPYC).", "a search for a step's saddles with the learned potential PET-MAD, 2 runs (86 to 98 atoms): 2,509 to 2,685 s each on 16 vCPUs (Intel Xeon).", "a search for a fragment's poses among spectators with the learned potential PET-MAD (97 atoms): 506 s on 16 vCPUs (AMD EPYC).", "rev-vdW-DF2 search for a saddle and its ends in our DFT code, with the learned potential PET-MAD choosing the steps (98 atoms): 1,855 s on 16 vCPUs (AMD EPYC).", "r²SCAN+rVV10 single point on a slab in our DFT code, with a search for lower electronic states, 2 runs (92 to 98 atoms): 301 to 373 s each on 16 vCPUs (AMD EPYC).", "optB88-vdW single point on a slab in our DFT code, with a search for lower electronic states, 2 runs (92 to 98 atoms): 114 to 167 s each on 16 vCPUs (AMD EPYC, Intel Xeon).", "RPBE single point on a slab in our DFT code, with a search for lower electronic states, 2 runs (92 to 98 atoms): 56 to 83 s each on 16 vCPUs (AMD EPYC).", "rev-vdW-DF2 force constants of an adsorbate by finite differences in our DFT code (98 atoms): 1,213 s on 16 vCPUs (AMD EPYC)."]}